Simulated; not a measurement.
{"formula": "Y6CoRh5", "space_group": "Cmmm", "property": "magnetic ground state among collinear orders", "method": {"name": "r²SCAN", "program": "dft", "known_error": "On metals of V to Ni other than oxides and halides in our tests, it told rightly whether a magnet has a net moment or is an antiferromagnet in 82 of 96, made strong magnets' net moments 14% too large on average, and gave moments to 13 of 22 that have no magnetic order. Its competing phases and elements may have used any of our builds. Put on one zero, their energies agreed within 0.13 meV per atom in nine of ten, but about one magnetic run in fifty ended in another state."}, "notes": ["The moments are spins alone, and a site's is that within a sphere whose radius is about 0.4 of its atom's shortest bond.", "A label such as Y1 counts that element's sites, in the structure's order.", "The polarisation is averaged over about 0.1 eV.", "Moments that are too large can reverse the polarisation's sign, as they do in iron.", "r²SCAN puts the magnetic metals Cr, Fe and Co too low in energy beside many of their compounds, so one that has been made can seem unstable, most of all where that element is among its competing phases.", "In our tests r²SCAN made most magnetic metals' net moments too large, a few by over half. A weak moment can be several times too large, and even a large one may not be real."], "caution": "Some of these results are doubtful; see the notes after them.", "structure": {"cell": {"a": 4.829, "b": 14.476, "c": 6.831}, "sites": [["Y", "4k", 0, 0, 0.2492], ["Y", "8n", 0, 0.3337, 0.2493], ["Co", "2b", 0.5, 0, 0], ["Rh", "2c", 0.5, 0, 0.5], ["Rh", "4i", 0, 0.166, 0], ["Rh", "4j", 0, 0.1676, 0.5]], "relaxed_in": "r²SCAN", "starting_structure": "a calculated one from the Alexandria database"}, "values": {"magnetic_order": "ferromagnetic", "kind_of_order_is_decided_in_this_method": true, "net_moment_μB_per_formula_unit": 0.55, "magnetisation_T": 0.027, "site_moments_μB": {"Y1": -0.08, "Y2": -0.06, "Co": 1.5, "Rh2": 0.21, "Rh3": -0.14}, "spin_polarisation_at_fermi_level_percent": 14, "list_of_orders": [{"order": "parallel spins", "energy_meV_per_magnetic_atom": 0}, {"order": "spins opposed in all of the Co–Co pairs at 4.83 Å, none at 6.83 Å and half at 7.63 Å", "energy_meV_per_magnetic_atom": 30}, {"order": "spins opposed in none of the Co–Co pairs at 4.83 Å, all at 6.83 Å and none at 7.63 Å", "energy_meV_per_magnetic_atom": 74}, {"order": "spins opposed in half of the Co–Co pairs at 4.83 Å, none at 6.83 Å and 1/4 at 7.63 Å", "energy_meV_per_magnetic_atom": 76}]}, "ground_state": {"method": "r²SCAN", "program": "dft", "energy_above_hull_meV_per_atom": 17}, "notes_on_the_results": {"notes": ["By their coarse meshes of k-points, the list's energies can be several meV off.", "This is the lowest state found from eight collinear starts. The list's distances and energies, per Co, are from rougher runs with fewer k-points, on the structure relaxed from parallel spins. With the two compared states relaxed and with the full k-points, the best other state lies 19.9 meV per Co higher. The list leaves out further states, from +103 up."]}}